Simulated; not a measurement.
{"formula": "CdI2", "space_group": "P-3m1", "property": "Seebeck coefficient against doping and temperature", "of": {"carriers": "electrons"}, "method": {"name": "Boltzmann equation at a constant relaxation time, on r²SCAN's bands with spin–orbit coupling and without rVV10", "program": "The DFT code and BoltzTraP2 26.3.1", "known_error": "In our only tests with gaps over 1 eV in r²SCAN, on three oxides and TiCoSb, whose gaps reach 2.2 eV, it fell short of all 14 measured coefficients, typically by a third."}, "notes": ["BoltzTraP2 interpolated the bands from 80 k-points that symmetry leaves distinct, and misses further points near the edges by about 4 meV.", "Each mass is that of one parabolic band with as many electrons and the same conductivity or Seebeck coefficient.", "The values without an axis are for grains of all orientations side by side.", "While one sign of carrier conducts, the coefficient depends on how the relaxation time changes with energy, and not on its length. The second set of values has scattering in proportion to the density of states, which in doped crystals missed measurements by more, nearly always falling short, and sometimes had the wrong sign.", "The highest power factor is sought among the dopings of 10¹⁷ to 10²¹ per cm³ that give the coefficient the carriers' own sign, and leave the Fermi level within 0.5 eV of the gap.", "Doping only moves the Fermi level in the static crystal's bands, which is crude at 10²¹ per cm³. Phonon drag and polarons are left out, and whether the crystal can be so doped or so heated isn't calculated.", "The remaining notes are on the crystal's structure and ground state.", "The gap of a halide in r²SCAN+rVV10 is typically 25 to 35% too narrow, by our tests.", "With spin–orbit coupling a gap in r²SCAN+rVV10 is usually too narrow, so it needn't be nearer the real one than the gap without."], "caution": "Some of these results are doubtful; see the notes after them.", "values": {"net_doping_per_cm3": [1e+18, 1e+19, 1e+20, 1e+21], "seebeck_coefficient_microvolt_per_K": {"300 K": [-526, -328, -142, -37], "600 K": [-608, -411, -218, -72], "900 K": [-661, -463, -268, -102]}, "seebeck_coefficient_with_scattering_by_density_of_states_microvolt_per_K": {"300 K": [-488, -293, -119, -16], "600 K": [-569, -372, -180, -34], "900 K": [-613, -415, -220, -53]}, "seebeck_coefficient_by_axis_microvolt_per_K": {"a": {"300 K": [-530, -333, -146, -38], "600 K": [-610, -412, -219, -73], "900 K": [-662, -464, -269, -104]}, "c": {"300 K": [-495, -297, -109, -29], "600 K": [-592, -395, -211, -62], "900 K": [-654, -456, -264, -89]}}, "conductivity_over_relaxation_time_1e18_per_ohm_m_s": {"300 K": [0.046, 0.46, 4.4, 39], "600 K": [0.043, 0.43, 4.2, 37], "900 K": [0.041, 0.41, 4.0, 35]}, "conductivity_over_relaxation_time_by_axis_1e18_per_ohm_m_s": {"a": {"300 K": [0.06, 0.6, 5.9, 52], "600 K": [0.058, 0.58, 5.7, 50], "900 K": [0.055, 0.55, 5.4, 48]}, "c": {"300 K": [0.018, 0.17, 1.4, 13], "600 K": [0.013, 0.13, 1.2, 11], "900 K": [0.012, 0.12, 1.2, 10]}}, "fermi_level_above_the_conduction_band_bottom_eV": {"300 K": [-0.1, -0.03, 0.04, 0.27], "600 K": [-0.24, -0.12, 0.01, 0.26], "900 K": [-0.41, -0.23, -0.04, 0.24]}, "conductivity_mass_in_electron_masses": {"300 K": [0.61, 0.61, 0.64, 0.73], "600 K": [0.66, 0.66, 0.67, 0.76], "900 K": [0.69, 0.69, 0.7, 0.79]}, "seebeck_mass_in_electron_masses": {"300 K": [1.3, 1.3, 1.2, 1.2], "600 K": [1.2, 1.2, 1.2, 1.2], "900 K": [1.2, 1.2, 1.2, 1.2]}, "highest_power_factor_over_relaxation_time_1e10_W_per_m_K2_s": {"300 K": 8.9, "600 K": 23, "900 K": 40}, "doping_at_that_power_factor_per_cm3": {"300 K": 8e+19, "600 K": 3e+20, "900 K": 5e+20}, "seebeck_coefficient_at_that_power_factor_microvolt_per_K": {"300 K": -156, "600 K": -132, "900 K": -143}, "gap_of_these_bands_eV": 2.34}, "structure": {"cell": {"a": 4.247, "c": 20.691}, "sites": [["Cd", "1a", 0, 0, 0], ["Cd", "2d", "1/3", "2/3", 0.3331], ["I", "2c", 0, 0, 0.25], ["I", "2d", "1/3", "2/3", 0.5838], ["I", "2d", "1/3", "2/3", 0.9169]], "relaxed_in": "r²SCAN+rVV10", "starting_structure": "a calculated one from the Materials Project"}, "ground_state": {"method": "r²SCAN+rVV10", "program": "dft", "energy_above_hull_meV_per_atom": 0, "magnetic_order": "none"}, "notes_on_the_results": {"notes": ["The bands have a gap of 2.34 eV, against a gap of 2.64 eV without spin–orbit coupling.", "Within 0.3 eV of their bottom, the conduction bands have minima at M (3 valleys) and at L (3 valleys, 0.14 eV higher). Valleys with a barrier of under 15 meV between them count as one.", "In so long a cell, one of the valleys that are listed at M and L may be only another's fold along c."]}, "run_times": {"this_property": ["r²SCAN single point, 2 runs (9 atoms): 7 s (36 k-points) and 17 s (162 k-points) on 4 vCPUs (AMD EPYC).", "r²SCAN single point with band energies, 3 runs (9 atoms, 36 k-points): from 12 s (bands at 22 k-points) to 16 s (bands at 34 k-points) on 4 vCPUs (AMD EPYC), summing to 41 s.", "r²SCAN+SOC single point with band energies, 3 runs (9 atoms, 36 k-points): from 14 s (bands at 16 k-points) to 32 s (bands at 76 k-points) on 16 vCPUs (Intel Xeon), summing to 74 s.", "BoltzTraP2, band interpolation and Boltzmann transport (9 atoms, 15 bands, 80 irreducible k-points): 6 s on 4 vCPUs (AMD EPYC).", "BoltzTraP2, band interpolation and search for valleys (9 atoms, 15 bands, 80 irreducible k-points): 3 s on 4 vCPUs (AMD EPYC).", "Together these used 25 vCPU-minutes."]}}